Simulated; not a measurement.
{"formula": "RaEu2F8", "space_group": "C2/m", "property": "effective masses", "method": {"name": "r²SCAN without spin–orbit coupling or phonons, as the bare bands' conductivity masses, averaged over each edge's carriers at 300 K", "program": "The DFT code and BoltzTraP2 26.3.1"}, "notes": ["A carrier's mass is the harmonic mean over directions.", "The distance to the next band is the least at one k-point, among the states within 0.1 eV of the edge.", "Spin–orbit coupling on its heavy atoms can change the masses markedly.", "The moments are held in their order, which a real crystal may have lost at 300 K. Another order, even of nearly the same energy, can halve or double a heavy mass.", "Values are capped at 50 mₑ. A heavier mass is only rough, and the interpolation's noise can make it far too light.", "Coordinates of k are in the reciprocal axes of the conventional cell.", "The remaining notes are on the crystal's structure and ground state.", "Nearly all the compounds of Ra from which the hull is built are copies of like elements' compounds, so a missing competing phase is likelier than usual.", "r²SCAN puts Eu's filled 4f levels too high, which narrows the gap of a compound of divalent Eu or closes it, and its volume can be 5% too small. It also binds trivalent Eu too weakly, by about 0.6 eV for each Eu atom beyond its usual error, in our test against measurement.", "Beside the open 4f shell of trivalent Ce, Eu or Yb, the gap in r²SCAN usually opens at the 4f levels, and was 4 to 8 times too narrow in our tests on five oxides.", "r²SCAN can choose the wrong magnetic order, or give one to a crystal that really has none."], "caution": "Some of these results are doubtful; see the notes after them.", "values": {"electron_mass_mₑ": "over 50", "electron_masses_by_direction_mₑ": {"at 7° from a": "over 50", "at 7° from the normal to the ab plane": "over 50", "along b": "over 50"}, "electron_density_of_states_mass_mₑ": 35, "effective_density_of_conduction_states_at_300_K_per_cm3": 5.2e+21, "conduction_bottom_at": "zone-boundary point k = (0.5, 0.5, 0)", "distance_to_the_next_conduction_band_of_its_spin_eV": 3.73, "hole_mass_mₑ": "over 50", "hole_masses_by_direction_mₑ": {"at 13° from [101]": "over 50", "at 15° from [10−1]": "over 50", "along b": "over 50"}, "hole_density_of_states_mass_mₑ": 35, "effective_density_of_valence_states_at_300_K_per_cm3": 5.2e+21, "valence_top_at": "Γ", "distance_to_the_next_valence_band_of_its_spin_eV": 0.0}, "structure": {"cell": {"a": 7.136, "b": 10.8, "c": 4.38, "beta": 99.27}, "sites": [["Ra", "2a", 0, 0, 0], ["Eu", "4h", 0, 0.3247, 0.5], ["F", "4g", 0, 0.261, 0], ["F", "4i", 0.3901, 0, 0.2265], ["F", "8j", 0.1864, 0.141, 0.5636]], "relaxed_in": "r²SCAN", "starting_structure": "a guess, made by putting other elements into another crystal's structure, with its cell estimated from like compounds, by learned potentials and a fit to DFT's volumes"}, "ground_state": {"method": "r²SCAN", "program": "dft", "energy_above_hull_meV_per_atom": 0, "magnetic_order": "antiferromagnetic", "kind_of_order_is_decided_in_this_method": false}, "notes_on_the_results": {"notes": ["Electrons, whose edge lies at the zone-boundary point k = (0.5, 0.5, 0): 62 mₑ at 7° from a, 170 at 7° from the normal to the ab plane and 1300 along b, with a harmonic mean of 130. Their density-of-states mass, with all bands and valleys, is 35.1 mₑ. At the edge's own wavevector, the next band of its spin lies 3.75 eV higher. Among the states within 0.1 eV of the edge, that vertical distance falls to about 3.73 eV.", "Holes, whose edge lies at Γ: 71 mₑ at 13° from [101], 86 at 15° from [10−1] and 930 along b, with a harmonic mean of 110. Their density-of-states mass, with all bands and valleys, is 35.2 mₑ. At the edge's own wavevector, the next band of its spin lies 0.06 eV lower. Among the states within 0.1 eV of the edge, that vertical distance falls to zero.", "The gap of these bands, 1.00 eV, is well under HSE06's, 5.23, so their edges may be other states than the real ones, or have other shapes.", "The remaining notes are on the crystal's structure and ground state.", "Its Eu has a moment of about 6 μB, which marks it as trivalent, or nearly so. The real trivalent ion has no moment in its ground state, since its orbital moment, which is left out here, cancels its spin. r²SCAN also puts its one empty majority-spin 4f level at or just above the Fermi level, which closes any real gap or makes it far too narrow.", "The magnetic order is undecided, since the lowest states are too close to rank with confidence.", "The gap depends on the order: in r²SCAN and on the same k-points, another state, with a net moment of 12.0 μB per formula unit, has a gap that is 0.07 eV narrower."], "on_the_method": {"known_error": "We have no test on magnets or on bands as narrow as its electrons' and holes', whose masses depend strongly on the functional, and whose real carriers often hop as small polarons."}}, "run_times": {"this_property": ["r²SCAN single point with band energies, 5 runs (11 atoms, 288 k-points, spin-polarised): from 1.7 min (bands at 109 k-points) to 2.9 min (bands at 320 k-points) on 16 vCPUs (Intel Xeon), summing to 11 min.", "BoltzTraP2, band interpolation and Boltzmann transport (11 atoms, 8 bands, 109 irreducible k-points): 6 s on 4 vCPUs (AMD EPYC).", "Together these used 2.9 vCPU-hours."]}}